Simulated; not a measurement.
{"formula": "CsIn2Br4", "space_group": "C2", "property": "relaxed structure and formation energy", "method": {"name": "r²SCAN+rVV10", "program": "dft"}, "notes": ["The hull is built from a list of measured and predicted phases of these elements, in the same method. Most of those were relaxed by a learned potential and then loosely by DFT, which in a few left the potential's cell as it was.", "A label such as In1 counts that element's sites, in the structure's order.", "The formation energy is relative to bcc Cs, fcc In and solid Br₂.", "Our list of phases has no other structure of this formula, so none was compared.", "The gap of a halide in r²SCAN+rVV10 is typically 25 to 35% too narrow, by our tests."], "values": {"formation_energy_eV_per_atom": -1.164, "energy_above_hull_meV_per_atom": 72, "cohesive_energy_eV_per_atom": 2.88, "band_gap_eV": 1.71, "gap_is_direct": false, "least_direct_gap_eV": 1.83, "density_g_per_cm3": 4.43, "volume_Å3_per_atom": 36.54, "magnetic_order": "none", "dimensions_of_bonding": 3, "is_polar": true, "nearest_neighbours_Å": {"In–Br": 2.66, "Cs–Br": 3.58}, "neighbours": {"Cs": "8 Br at 3.58 to 3.78 Å", "In1": "6 Br (2 at 2.66, 2 at 2.68 and 2 at 2.75 Å) [InBr₆ octahedron, angles 88 to 95°]", "In2": "4 Br (2 at 2.93 and 2 at 3.40 Å, the nearest two 91° apart) and 2 In at 3.52 Å [InBr₄, with angles of 91, 97, 98 and 159°]", "In3": "5 Br at 2.92 to 3.48 Å and 1 In at 3.52 Å [1 more Br at 3.98 Å]", "Br1": "2 In at 2.92 and 2.93 Å (126° apart) and 2 Cs at 3.58 and 3.78 Å", "Br2": "3 In (1 at 2.75, 1 at 3.16 and 1 at 3.48 Å) and 2 Cs at 3.60 and 3.71 Å", "Br3": "2 In at 2.68 and 3.11 Å (93° apart) and 2 Cs at 3.60 and 3.64 Å", "Br4": "3 In (1 at 2.66, 1 at 3.40 and 1 at 3.42 Å) and 2 Cs at 3.59 and 3.68 Å"}, "lowest_mixture_of_other_formulas": [{"formula": "Cs3In2Br9", "space_group": "P6_3/mmc", "share_of_atoms": 0.667, "formation_energy_eV_per_atom": -1.537, "structure_is_from": "Alexandria"}, {"formula": "InBr", "space_group": "Cmcm", "share_of_atoms": 0.286, "formation_energy_eV_per_atom": -0.741, "structure_is_from": "the Materials Project"}, {"formula": "In", "share_of_atoms": 0.048}], "energy_above_that_mixture_meV_per_atom": 72}, "structure": {"cell": {"a": 13.225, "b": 10.837, "c": 9.232, "beta": 129.35}, "sites": [["Cs", "4c", 0.2247, 0, 0.1336], ["In", "2a", 0, 0.5049, 0], ["In", "2b", 0, 0.1136, 0.5], ["In", "4c", 0.2181, 0.2579, 0.4575], ["Br", "4c", 0.057, 0.9239, 0.3347], ["Br", "4c", 0.0658, 0.5099, 0.3483], ["Br", "4c", 0.1744, 0.3285, 0.0944], ["Br", "4c", 0.1854, 0.6708, 0.1149]], "relaxed_in": "r²SCAN+rVV10", "before_relaxation": {"source": "a calculated one from the Alexandria database", "space_group": "P1", "cell": {"a": 8.76, "b": 9.126, "c": 9.375, "alpha": 114.76, "beta": 107.44, "gamma": 103.64}, "sites": [["Cs", "1a", 0, 0, 0], ["Cs", "1a", 0.4393, 0.7592, 0.2285], ["In", "1a", 0.2009, 0.8327, 0.6054], ["In", "1a", 0.3458, 0.4028, 0.6669], ["In", "1a", 0.716, 0.3709, 0.0974], ["In", "1a", 0.7177, 0.3778, 0.5913], ["Br", "1a", 0.073, 0.4717, 0.2485], ["Br", "1a", 0.0993, 0.5765, 0.7917], ["Br", "1a", 0.2006, 0.0153, 0.4003], ["Br", "1a", 0.3588, 0.2825, 0.9531], ["Br", "1a", 0.6746, 0.1296, 0.1946], ["Br", "1a", 0.6798, 0.1246, 0.7826], ["Br", "1a", 0.7419, 0.621, 0.0106], ["Br", "1a", 0.7632, 0.628, 0.4259]]}}, "notes_on_the_results": {"notes": ["DFT reaches this structure both by itself and after a learned potential has taken the relaxation's first steps. No distortion of lower symmetry was looked for, except any that an order of spins or orbitals brings, so the crystal may be unstable against one.", "The crystal's relaxation began in space group P1 with 14 atoms in the primitive cell, and ended within 0.03 Å of the higher symmetry of space group C2.", "Through its 6 Br, In1 shares edges with 4 In, and corners with 2 In (In–Br–In 120°). Through its 4 Br, In2 shares corners with 6 In (In–Br–In 62 to 126°). Through its 5 Br, In3 shares edges with 2 In, and corners with 4 In (In–Br–In 62 to 126°). That count leaves out Cs.", "No moments survive from a start with parallel spins.", "The band gap is indirect, from the zone-boundary point k = (0, 0, 0.5) to a point near k = (0.2, 0, 0.07). The least direct gap lies at a point near k = (0.1, 0, 0.29). Here k is in the reciprocal axes of the conventional cell."], "on_the_method": {"known_error": "On compounds with a large volume per atom in our tests, it missed measured formation enthalpies by 0.06 eV per atom and volumes by 1.7% on average. Its competing phases and elements may have used any of our builds. Put on one zero, their energies agreed within 0.13 meV per atom in nine of ten, but about one magnetic run in fifty ended in another state."}}, "run_times": {"relaxation_and_ground_state": ["The learned potential PET-MAD, first guess at the structure, which DFT may not use (14 atoms): 11 s on 4 vCPUs (AMD EPYC).", "r²SCAN+rVV10 single point, 2 runs (14 atoms, 3×3×3 k-mesh, spin-polarised): 16 s each on 16 vCPUs (Intel Xeon).", "r²SCAN+rVV10 relaxation, 5 runs (14 atoms): from 11 s (3×3×3 k-mesh, 2 steps) to 40 s (3×3×3 k-mesh, 12 steps) on 16 vCPUs (Intel Xeon), summing to 2.4 min.", "r²SCAN+rVV10 single point with band energies, 3 runs (14 atoms, 3×3×3 k-mesh): from 23 s (bands at 47 k-points) to 37 s (bands at 60 k-points) on 16 vCPUs (Intel Xeon), summing to 96 s.", "Together these used 74 vCPU-minutes."]}}